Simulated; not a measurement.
{"material": "amorphous SiO₂/largely crystalline HfO₂ with an oxide layer of 75% Sr and 25% V", "family": "dipole layers between amorphous silica and largely crystalline hafnia", "design": {"dopant": "V", "codopant": "Sr", "share": 75}, "added_cations_1e14_per_cm2": {"Sr": 5.44, "V": 1.81}, "method": "Learned potentials made this structure. NEP89 quenched the two films, and PET-MAD relaxed them, and then, with every mass set to 25 u, melted the middle of the stack at 5000 K, held it at 3200 K for 4.5 ps, cooled it to 1400 K in 9 ps and then to 100 K, and relaxed it. r²SCAN at 500 eV (PAW, Γ point, dipole correction) then relaxed it for up to 12 steps, towards 0.12 eV/Å. Atoms tagged 0 stayed where the potentials put them, and those tagged 2 moved as one body. The undoped stacks' and crystalline oxides' values were calculated beforehand in the DFT code, with the same PAW files. A threshold shift is the vacuum step of a blank, which is the same stack with a layer of HfO₂, less this stack's.", "check_against_measurements": "This method missed its check: for six elements, differences between mean shifts were 0.32 V off, where 0.25 was allowed and predicting no change gives 0.44. That supports a large change's direction, and not its size. The other quantities are unchecked. Measured with Sr alone, in other stacks: the most negative of five caps of unknown dose (Kirsch et al., Applied Physics Letters, 2008), whose shifts were 0.25 to 0.6 V in size (Sivasubramani et al., VLSI Symposium 2007). No measured shift was compared for V.", "limits": "There is no silicon channel, gate metal or fixed charge, and the layer was put at the interface by hand. The potentials have no explicit long-range electrostatics. PET-MAD's energies favour large dipoles more than r²SCAN's do, so it probably exaggerates differences between layers. The slab's free faces can set its gap. The melt's height is fixed by an assumed volume for each oxide, which the added thickness mostly repeats.", "note": "This is one small glass. Its step scatters from glass to glass by 0.6 to 1.2 V, depending on the layer, so only the mean of many is a prediction. A state's shares are as the DFT code divides it among the atoms, and another division would give other shares.", "zero_of_the_shifts": "The blank only adds HfO₂ to HfO₂, which should shift nothing, yet its vacuum step lies 0.26 ± 0.05 V from that of the stack with no layer, for an unknown cause. So the zero of these shifts is unsure by about that much, and those from the blank were mostly more negative than the measured ones.", "threshold_shift_of_all_cells_V": {"mean": -0.966, "standard_error": 0.083, "cells": 128, "mean_from_the_stack_with_no_layer": -0.702}, "r2SCAN": {"vacuum_step_hafnia_less_silica_eV": 0.163, "slab_gap_eV": 1.62, "highest_filled_state_shares": {"Si": 0.0, "O": 0.94, "Hf": 0.06, "Sr": 0.0, "V": 0.0}, "lowest_empty_state_shares": {"Si": 0.0, "O": 0.28, "Hf": 0.02, "Sr": 0.01, "V": 0.69}, "threshold_shift_V": -1.323, "largest_force_left_eV_per_angstrom": 0.053, "dopants": {"Sr": {"effective_coordination_number": 5.17, "oxygen_bond_angstrom": 2.495, "share_of_its_oxygens_on_Si": 0.5, "share_of_its_oxygens_on_Hf": 0.46}, "V": {"effective_coordination_number": 3.9, "oxygen_bond_angstrom": 1.735, "share_of_its_oxygens_on_Si": 0.0, "share_of_its_oxygens_on_Hf": 0.5}}, "Si_O_Si_bridges": 43, "oxygens_on_one_Si": 10, "O_O_bonds": 0}, "structure_from_the_learned_potentials": {"cell_angstrom": [10.5, 10.5, 30.0], "elements": "Si Si O O Si O Si O Si Si O O O O O O Si O O Si O O Si O O O O O Si O O O O Si O O Si Si O O Si O Si Si O O Si Si O O O O O O Si O O O O O O O Si O O Si O Si Si O O Si O O O O O O Hf O Hf O O O Hf O O O O O O O Hf O O Hf O O O Hf O Hf Hf Hf Hf O Hf O Hf Hf O Hf O O O O O Hf O O Hf Hf O O Hf Hf O O O O O O O O O Hf Hf O O O Hf O Hf Hf Sr V O Sr O O O Sr V O O O O O O Sr Sr Sr O", "tags": "0101000011100001110111100100111111100110000111000101011000111001111011102221111221112111112212221111212212212112212121122121211112111222112111121111111111111111111", "positions_angstrom": [[4.026, 0.804, 6.31], [6.799, 0.023, 13.67], [7.85, 9.579, 5.464], [7.656, 6.539, 10.338], [6.425, 9.243, 6.221], [7.815, 1.216, 8.677], [9.622, 6.257, 6.139], [5.628, 2.714, 8.957], [4.738, 7.846, 10.861], [2.769, 2.534, 10.738], [1.308, 5.479, 11.839], [0.784, 2.546, 5.619], [5.471, 4.987, 5.67], [0.204, 5.222, 5.438], [9.85, 6.064, 7.757], [5.388, 7.6, 9.41], [6.797, 1.904, 9.768], [1.826, 10.038, 9.807], [6.724, 6.075, 7.731], [6.439, 6.358, 9.273], [10.388, 4.422, 9.932], [3.599, 3.86, 10.402], [0.389, 4.178, 11.475], [9.876, 7.841, 5.792], [8.093, 5.905, 5.629], [4.14, 9.341, 11.007], [2.8, 4.302, 5.558], [1.184, 4.244, 7.631], [7.411, 6.926, 11.926], [5.969, 0.656, 10.479], [1.569, 6.286, 9.312], [2.251, 2.037, 9.313], [5.293, 10.445, 12.977], [4.73, 4.009, 9.235], [5.669, 5.104, 9.916], [3.598, 0.368, 7.843], [8.024, 10.09, 8.587], [1.916, 6.62, 10.862], [5.909, 7.628, 11.977], [4.524, 2.376, 6.154], [1.084, 0.961, 5.922], [5.212, 10.276, 5.837], [9.383, 9.387, 6.033], [8.713, 9.46, 11.5], [1.851, 10.142, 12.639], [3.682, 1.452, 11.509], [1.238, 4.073, 6.019], [2.177, 0.593, 8.632], [4.113, 4.438, 7.81], [3.418, 4.243, 16.363], [6.049, 7.687, 5.823], [3.492, 6.846, 11.147], [2.629, 0.649, 5.441], [8.095, 9.387, 10.031], [4.781, 0.264, 11.466], [6.734, 9.429, 7.823], [9.28, 9.691, 7.639], [1.032, 0.646, 7.51], [7.568, 2.752, 10.822], [1.433, 2.869, 11.604], [1.168, 7.972, 11.298], [10.432, 10.447, 5.34], [4.257, 4.004, 6.253], [8.007, 10.494, 12.526], [7.551, 5.856, 13.082], [1.267, 9.578, 11.267], [10.194, 10.092, 11.328], [0.467, 5.274, 8.651], [3.25, 0.244, 17.63], [8.627, 8.01, 12.201], [1.951, 1.087, 18.263], [6.55, 6.152, 6.136], [5.48, 10.038, 23.848], [7.946, 8.618, 22.505], [2.93, 10.161, 23.961], [1.451, 6.915, 20.157], [1.278, 3.233, 20.108], [0.271, 1.498, 21.96], [2.666, 3.217, 17.91], [10.453, 10.189, 24.004], [9.782, 1.615, 23.651], [3.321, 6.936, 16.506], [0.179, 8.394, 21.947], [3.85, 5.816, 14.253], [9.548, 4.952, 23.518], [4.162, 6.87, 19.354], [7.272, 0.002, 17.087], [8.754, 8.648, 18.366], [3.836, 3.818, 19.29], [0.229, 5.023, 21.808], [3.041, 6.819, 23.889], [7.97, 4.766, 22.334], [8.034, 0.389, 18.926], [0.545, 3.278, 23.798], [8.414, 6.644, 23.979], [6.701, 10.223, 22.278], [4.048, 1.604, 17.252], [6.328, 7.908, 17.819], [5.2, 5.611, 21.866], [2.473, 7.223, 18.343], [5.509, 1.562, 22.042], [5.435, 8.517, 19.566], [4.185, 8.501, 23.399], [1.874, 3.274, 22.272], [7.922, 8.797, 16.355], [2.697, 8.528, 21.985], [1.586, 10.224, 22.355], [9.488, 6.802, 19.976], [4.236, 1.315, 23.652], [0.383, 1.324, 19.806], [6.946, 2.059, 18.506], [9.607, 8.294, 23.556], [0.354, 6.704, 23.86], [5.315, 8.593, 21.678], [2.775, 5.066, 22.044], [6.335, 3.696, 20.792], [5.762, 2.005, 24.66], [5.155, 5.081, 19.939], [9.94, 0.629, 18.041], [8.632, 3.224, 24.36], [6.911, 6.593, 22.461], [0.334, 5.137, 19.695], [8.02, 1.134, 22.93], [9.098, 4.81, 18.703], [4.304, 5.202, 23.553], [7.988, 6.646, 18.573], [8.126, 6.724, 16.418], [1.36, 10.119, 20.335], [1.464, 6.799, 14.761], [3.461, 3.279, 23.722], [1.01, 8.623, 18.027], [6.757, 6.871, 20.256], [0.435, 1.474, 15.44], [5.533, 7.031, 23.835], [2.715, 1.41, 22.13], [1.668, 6.728, 22.291], [7.717, 3.502, 19.481], [9.042, 2.169, 19.989], [5.993, 4.557, 24.34], [0.518, 3.185, 17.556], [0.54, 10.23, 16.69], [9.344, 10.229, 20.389], [10.364, 8.631, 19.814], [6.822, 3.072, 23.42], [3.06, 8.675, 14.212], [2.63, 5.664, 15.34], [9.751, 9.234, 15.616], [10.486, 1.348, 13.081], [6.879, 9.233, 14.642], [6.612, 10.087, 20.122], [8.985, 3.598, 15.561], [5.604, 6.075, 16.305], [0.068, 3.151, 15.927], [1.684, 5.385, 18.163], [6.962, 1.497, 14.249], [9.83, 3.836, 12.602], [3.912, 9.543, 18.516], [6.499, 5.002, 18.349], [1.072, 4.31, 15.144], [7.462, 3.498, 12.907], [6.185, 2.029, 16.392], [9.662, 5.984, 14.487], [2.59, 10.05, 16.264]]}, "structure_after_r2SCAN": {"cell_angstrom": [10.5, 10.5, 30.0], "elements": "Si Si O O Si O Si O Si Si O O O O O O Si O O Si O O Si O O O O O Si O O O O Si O O Si Si O O Si O Si Si O O Si Si O O O O O O Si O O O O O O O Si O O Si O Si Si O O Si O O O O O O Hf O Hf O O O Hf O O O O O O O Hf O O Hf O O O Hf O Hf Hf Hf Hf O Hf O Hf Hf O Hf O O O O O Hf O O Hf Hf O O Hf Hf O O O O O O O O O Hf Hf O O O Hf O Hf Hf Sr V O Sr O O O Sr V O O O O O O Sr Sr Sr O", "tags": "0101000011100001110111100100111111100110000111000101011000111001111011102221111221112111112212221111212212212112212121122121211112111222112111121111111111111111111", "positions_angstrom": [[4.026, 0.804, 6.31], [6.812, 0.477, 13.637], [7.85, 9.579, 5.464], [7.645, 6.608, 10.421], [6.425, 9.243, 6.221], [7.815, 1.216, 8.677], [9.622, 6.257, 6.139], [5.628, 2.714, 8.957], [4.728, 7.965, 10.846], [2.768, 2.602, 10.716], [1.311, 5.592, 11.809], [0.784, 2.546, 5.619], [5.471, 4.987, 5.67], [0.204, 5.222, 5.438], [9.85, 6.064, 7.757], [5.42, 7.648, 9.417], [6.842, 1.961, 9.743], [1.822, 10.041, 9.792], [6.724, 6.075, 7.731], [6.461, 6.402, 9.292], [10.417, 4.433, 9.934], [3.601, 3.923, 10.361], [0.433, 4.256, 11.485], [9.876, 7.841, 5.792], [8.093, 5.905, 5.629], [4.17, 9.476, 10.981], [2.8, 4.302, 5.558], [1.184, 4.244, 7.631], [7.411, 7.163, 11.972], [6.047, 0.729, 10.5], [1.51, 6.366, 9.296], [2.246, 2.041, 9.315], [5.32, 10.674, 12.98], [4.756, 4.031, 9.226], [5.709, 5.123, 9.91], [3.598, 0.368, 7.843], [8.024, 10.09, 8.587], [1.884, 6.752, 10.838], [5.912, 7.828, 11.96], [4.524, 2.376, 6.154], [1.084, 0.961, 5.922], [5.212, 10.276, 5.837], [9.383, 9.387, 6.033], [8.711, 9.696, 11.51], [1.854, 10.38, 12.591], [3.735, 1.569, 11.479], [1.238, 4.073, 6.019], [2.177, 0.593, 8.632], [4.113, 4.438, 7.81], [3.661, 5.522, 16.345], [6.049, 7.687, 5.823], [3.473, 6.97, 11.034], [2.629, 0.649, 5.441], [8.101, 9.452, 10.054], [4.818, 0.383, 11.438], [6.734, 9.429, 7.823], [9.28, 9.691, 7.639], [1.032, 0.646, 7.51], [7.653, 2.874, 10.698], [1.484, 2.966, 11.62], [1.133, 8.096, 11.332], [10.432, 10.447, 5.34], [4.257, 4.004, 6.253], [8.01, 10.762, 12.505], [7.564, 6.206, 13.226], [1.25, 9.708, 11.286], [10.195, 10.282, 11.332], [0.467, 5.274, 8.651], [3.614, 1.608, 17.653], [8.622, 8.259, 12.25], [2.304, 2.431, 18.273], [6.55, 6.152, 6.136], [5.849, 11.48, 23.827], [8.314, 10.06, 22.484], [3.299, 11.603, 23.94], [1.82, 8.324, 20.133], [1.617, 4.622, 20.004], [0.617, 2.942, 21.917], [3.011, 4.551, 17.993], [10.822, 11.631, 23.983], [10.15, 3.057, 23.63], [3.683, 8.211, 16.481], [0.544, 9.823, 21.925], [3.859, 7.142, 14.143], [9.917, 6.394, 23.497], [4.54, 8.261, 19.349], [7.636, 1.272, 16.94], [9.199, 9.991, 18.277], [4.21, 5.239, 19.319], [0.622, 6.426, 21.795], [3.41, 8.261, 23.868], [8.338, 6.208, 22.313], [8.375, 1.762, 18.795], [0.914, 4.72, 23.776], [8.783, 8.086, 23.958], [7.07, 11.665, 22.257], [4.43, 2.965, 17.305], [6.755, 9.287, 17.831], [5.631, 6.931, 21.85], [2.873, 8.547, 18.301], [5.878, 3.004, 22.021], [5.81, 9.91, 19.563], [4.554, 9.943, 23.378], [2.243, 4.716, 22.251], [8.347, 10.049, 16.359], [3.066, 9.97, 21.964], [1.955, 11.666, 22.334], [9.842, 8.2, 19.999], [4.605, 2.757, 23.631], [0.689, 2.704, 19.774], [7.353, 3.423, 18.165], [9.976, 9.736, 23.535], [0.723, 8.146, 23.839], [5.698, 10.016, 21.66], [3.144, 6.508, 22.023], [6.828, 5.082, 20.59], [6.131, 3.447, 24.638], [5.575, 6.479, 19.906], [10.306, 1.99, 17.948], [9.001, 4.666, 24.339], [7.28, 8.035, 22.44], [0.696, 6.56, 19.702], [8.389, 2.576, 22.909], [9.527, 6.211, 18.631], [4.673, 6.644, 23.532], [8.364, 8.017, 18.586], [8.541, 7.993, 16.426], [1.702, 11.526, 20.32], [1.537, 7.966, 15.113], [3.83, 4.721, 23.701], [1.402, 9.958, 18.003], [7.127, 8.282, 20.249], [0.886, 2.592, 15.267], [5.902, 8.473, 23.814], [3.084, 2.852, 22.109], [2.037, 8.17, 22.269], [8.074, 4.868, 19.174], [9.332, 3.523, 19.836], [6.362, 5.999, 24.318], [0.968, 4.453, 17.32], [0.918, 11.53, 16.689], [9.699, 11.623, 20.286], [10.757, 10.012, 19.796], [7.191, 4.514, 23.399], [3.268, 9.713, 14.43], [2.806, 6.824, 15.359], [10.1, 10.64, 15.471], [10.461, 1.538, 13.266], [6.971, 9.864, 14.794], [6.988, 11.51, 20.055], [9.358, 4.65, 15.524], [6.008, 7.527, 16.153], [0.483, 4.26, 15.724], [2.042, 6.717, 18.17], [6.925, 2.011, 14.041], [9.856, 3.896, 12.578], [4.283, 10.911, 18.53], [6.863, 6.456, 18.259], [1.395, 5.452, 14.87], [7.505, 3.918, 12.64], [6.462, 3.151, 16.118], [9.803, 6.963, 14.535], [2.977, 11.4, 16.289]]}, "run_times": ["melt and quench of 2 cells with the learned potential PET-MAD, 64 runs (163 atoms): 2,560 to 5,248 s each on 4 vCPUs (AMD EPYC, Intel Xeon).", "r²SCAN relaxation, 128 runs (163 atoms): 107 to 1,574 s each on 16 vCPUs (AMD EPYC, Intel Xeon).", "HSE06 single point, 4 runs (163 atoms): 439 to 1,027 s each on 16 vCPUs (AMD EPYC, Intel Xeon)."]}